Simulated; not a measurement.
{"formula": "Cs2CuNbS4", "space_group": "Fddd", "property": "electric field gradients and quadrupole couplings", "method": {"name": "r²SCAN+rVV10", "program": "dft", "known_error": "In our tests on 74 crystals, 83 quadrupole couplings of various elements lay typically 10% from the measured ones, and within 25% four times in five, though small ones can be far off."}, "notes": ["The gradients are for atoms at rest. Vzz is the tensor's principal value of largest size. A coupling is the size of eQVzz/h, for the isotope's tabulated quadrupole moment Q (Stone, IAEA, INDC(NDS)-0833, 2021).", "The remaining notes are on the crystal's structure and ground state.", "r²SCAN+rVV10 puts Cu's and Ag's filled d levels too high, so such a compound's gap is typically 0.6 to 1.1 eV too narrow, and can close."], "structure": {"origin_choice": 2, "cell": {"a": 5.589, "b": 13.998, "c": 24.602}, "sites": [["Cs", "16g", 0.125, 0.125, 0.4475], ["Cu", "8a", 0.125, 0.125, 0.125], ["Nb", "8b", 0.125, 0.125, 0.625], ["S", "32h", 0.1205, 0.2819, 0.9274]], "relaxed_in": "r²SCAN+rVV10", "starting_structure": "a calculated one, made by putting other elements into a structure from the Materials Project or the Crystallography Open Database and relaxing it with the learned potential PET-OMat"}, "values": {"sites": {"Cs": {"Vzz_1e21_V_per_m2": -2.69, "asymmetry": 0.75, "isotope": "133Cs", "quadrupole_coupling_size_MHz": 0.223, "highest_NQR_line_MHz": 0.045}, "Cu": {"Vzz_1e21_V_per_m2": -1.41, "asymmetry": 0.4, "Vzz_axis": "along a", "isotope": "63Cu", "quadrupole_coupling_size_MHz": 7.49, "highest_NQR_line_MHz": 3.84}, "Nb": {"Vzz_1e21_V_per_m2": -4.91, "asymmetry": 0.32, "isotope": "93Nb", "quadrupole_coupling_size_MHz": 38.0, "highest_NQR_line_MHz": 6.28}, "S": {"Vzz_1e21_V_per_m2": 3.91, "asymmetry": 0.3, "isotope": "33S", "quadrupole_coupling_size_MHz": 6.55, "highest_NQR_line_MHz": 3.33}}}, "ground_state": {"method": "r²SCAN+rVV10", "program": "dft", "energy_above_hull_meV_per_atom": 0, "magnetic_order": "none"}, "notes_on_the_results": {"notes": ["By Löwdin's projections, Cu's d orbitals hold 9.70 electrons, and dxy + dx²−y² − (dxz + dyz)/2 − dz² is +0.03, with z along the axis of Vzz. These counts move charge from anions to cations, so they compare only between sites with like neighbours, and to about 0.03 electron. A positive imbalance makes Vzz more positive, but uneven p orbitals, which aren't counted, often outweigh it."]}, "run_times": {"this_property": ["r²SCAN+rVV10 single point with electric field gradients (16 atoms, 80 k-points): 24 s on 16 vCPUs (Intel Xeon).", "r²SCAN+rVV10 single point (16 atoms, 80 k-points): 24 s on 16 vCPUs (Intel Xeon).", "Together these used 13 vCPU-minutes."]}}